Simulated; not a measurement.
{"formula": "CoSn3", "space_group": "I4_1/acd", "property": "pair of antisites", "of": {"defect": "Co and Sn on each other's sites", "charge": 0}, "method": {"name": "r²SCAN supercell, relaxed in a fixed cell", "program": "dft", "known_error": "It wasn't checked against measurement; in our tests larger cells changed it by up to 0.52 eV, and may change it by more where the two atoms aren't neighbours or leave their sites."}, "notes": ["Two nearby atoms of unlike elements, from among Co and Sn, were exchanged in an antiferromagnetic supercell of 64 atoms that repeats every 8.9 Å, and all atoms were relaxed in the fixed cell.", "An element's sites are numbered in the order in which the structure lists them.", "The values leave out spin–orbit coupling.", "The remaining notes are on the crystal's structure and ground state.", "r²SCAN puts the magnetic metals Cr, Fe and Co too low in energy beside many of their compounds, so one that has been made can seem unstable, most of all where that element is among its competing phases. r²SCAN puts grey tin, the reference for Sn, about 0.1 eV per atom too far below white tin, the metal (against the real difference in Mehl et al., arXiv:2010.07168). So a metal's formation energy can be about 0.1 eV too high for each Sn atom, as our fit to measured intermetallics also finds, with a wide scatter. That changes its energy above the hull only where elemental Sn is a competing phase.", "r²SCAN can give a metal moments that are too large, or that the real one lacks, and can choose the wrong order."], "caution": "Some of these results are doubtful; see the notes after them.", "structure": {"origin_choice": 2, "cell": {"a": 6.268, "c": 34.27}, "sites": [["Co", "16d", 0, 0.25, 0.3355], ["Sn", "16f", 0.162, 0.412, 0.125], ["Sn", "32g", 0.199, 0.0522, 0.0424]], "relaxed_in": "r²SCAN", "starting_structure": "a calculated one from the Materials Project"}, "values": {"energy_to_exchange_two_nearby_atoms_eV": 2.13}, "ground_state": {"method": "r²SCAN", "program": "dft", "energy_above_hull_meV_per_atom": 91, "magnetic_order": "antiferromagnetic"}, "notes_on_the_results": {"notes": ["Those differ slightly, which adds to the error of any difference between the runs, and can by itself fail a check.", "The cheapest pair is Co–Sn1 (2.71 Å), whose exchange takes 2.13 eV.", "The mean distance to the atoms that were nearest to each site goes from 2.71 to 2.95 Å with Sn on Co's site (2 Co and 7 Sn, which end at 2.65 to 3.14 Å) and from 2.74 to 2.69 Å with Co on Sn1's site (2 Sn and 3 Co, which end at 2.45 to 2.99 Å). Those atoms are each site's nearest before the swap, and needn't be so afterwards. The distances that shorten by 0.4 Å or more, to under 3.6 Å, are 1 Co–Sn from 3.32 to 2.90 Å and 4 Sn–Sn from 3.52 to 3.06 Å.", "The exchanged atoms' moments: Co +1.9 μB, against +1.0 on its own site. Each is counted in a sphere whose size follows the atom's shortest bond, so part of a change can come from that. It has a net moment of 2.10 μB.", "A learned potential (PET-OMat) gave DFT its first guesses, and found no other low minimum by pushing the atoms around this pair, leaving aside any in which it goes back. Also relaxed: Co–Sn2 (2.70 Å), 0.07 eV higher."]}, "run_times": {"this_property": ["The learned potential PET-OMat, relaxations of a supercell with an antisite pair (64 atoms, 2 defect positions): 60 s on 16 vCPUs (AMD EPYC).", "r²SCAN relaxation in a fixed cell, 2 runs (64 atoms, 15 k-points, spin-polarised, 7 steps): 1.8 to 2.6 h each on 16 vCPUs (AMD EPYC).", "r²SCAN single point, 7 runs (spin-polarised): from 24 s (32 atoms, 30 k-points) to 14 min (64 atoms, 100 k-points) on 16 vCPUs (AMD EPYC), summing to 46 min.", "r²SCAN relaxation in a fixed cell, 2 runs (64 atoms, 15 k-points, spin-polarised, 6 steps): 5.2 to 5.5 min each on 16 vCPUs (AMD EPYC).", "Together these used 86 vCPU-hours.", "Its runs, timed or not, include those on the perfect crystal."]}}